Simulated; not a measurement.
{"series": "Capture at the levels of Al_C in 4H-SiC", "what_changes": "the charge", "about": "These values are gathered from the members' own records, and the series may have further members that aren't given here. A pair of members is compared in the methods that have both. The methods disagree on it if two put it in opposite orders, each by more than any stated margin, and it's otherwise too close to tell if one is within that margin. Signs are counted likewise. A percentage is null where the mean size is within the margin. Agreement between methods doesn't show that they're right.", "quantities": [{"quantity": "the level above the valence band, in eV", "methods_and_checks": ["DFT, in supercells of 120 to 224 sites, with the screened hybrid HSE06, r²SCAN with 1/ε∞ of exact exchange (DD-r²SCAN), the middle-range hybrid HISS and plain r²SCAN. Each has its own band edges and its own curves, along the line between the two charges' minima. A small v is a vacancy. HSE06's levels passed their lab check, missing 55 measured ones, mostly in Si, Ge and GaN, by 0.13 eV on average (10% of the gap), while HISS's and r²SCAN's failed it. HSE06's differences within a host missed by 0.14 eV, nearly their own mean size, its only three in oxides were about 0.4 eV too shallow, and no gate oxide or silicon nitride was checked."], "members": [{"member": "(+5/+4)", "note": "It lies on the quasi-cubic site of C. Its own record has further notes. In Al_C(+5), Al has left its site. In Al_C(+4), Al has left its site. It's outside the gap in r²SCAN.", "HSE06": 0.04, "DD-r²SCAN": 0.12, "HISS": 0.27, "r²SCAN": -0.34}, {"member": "(+4/+3)", "note": "It lies on the quasi-cubic site of C. Its own record has further notes. In Al_C(+4), Al has left its site. It's outside the gap in r²SCAN.", "HSE06": 0.37, "DD-r²SCAN": 0.48, "HISS": 0.69, "r²SCAN": -0.06}, {"member": "(+3/+2)", "note": "It lies on the quasi-cubic site of C. Its own record has further notes. The search for starts, in HSE06 or r²SCAN, met a state well under its own lowest Al_C(+2), at this charge or another, in which the host had rearranged further or another defect had formed. That state wasn't taken as a start.", "HSE06": 0.65, "DD-r²SCAN": 0.81, "r²SCAN": 0.32}, {"member": "(+2/+1)", "note": "It lies on the quasi-cubic site of C. Its own record has further notes. The search for starts, in HSE06 or r²SCAN, met a state well under its own lowest Al_C(+2), at this charge or another, in which the host had rearranged further or another defect had formed. That state wasn't taken as a start. The search for starts, in HSE06 or r²SCAN, met a state well under its own lowest Al_C(+1), at this charge or another, in which the host had rearranged further or another defect had formed. That state wasn't taken as a start.", "DD-r²SCAN": 1.12, "r²SCAN": 0.63}, {"member": "(+1/0)", "note": "It lies on the hexagonal site of C. Its own record has further notes. The search for starts, in HSE06 or r²SCAN, met a state well under its own lowest Al_C(+1), at this charge or another, in which the host had rearranged further or another defect had formed. That state wasn't taken as a start. The search for starts, in HSE06 or r²SCAN, met a state well under its own lowest Al_C(0), at this charge or another, in which the host had rearranged further or another defect had formed. That state wasn't taken as a start.", "HSE06": 1.34, "DD-r²SCAN": 1.48, "HISS": 1.59}, {"member": "(0/-1)", "note": "It lies on the hexagonal site of C. Its own record has further notes. The search for starts, in HSE06 or r²SCAN, met a state well under its own lowest Al_C(0), at this charge or another, in which the host had rearranged further or another defect had formed. That state wasn't taken as a start. The search for starts, in HSE06 or r²SCAN, met a state well under its own lowest Al_C(-1), at this charge or another, in which the host had rearranged further or another defect had formed. That state wasn't taken as a start.", "DD-r²SCAN": 2.01, "HISS": 2.13, "r²SCAN": 1.53}]}, {"quantity": "the mean of the two charges' relaxation energies, in eV", "methods_and_checks": ["DFT, in supercells of 120 to 224 sites, with the screened hybrid HSE06, r²SCAN with 1/ε∞ of exact exchange (DD-r²SCAN), the middle-range hybrid HISS and plain r²SCAN. Each has its own band edges and its own curves, along the line between the two charges' minima. A small v is a vacancy. These missed their lab check: 20 in HSE06, mostly in GaN, were too large by 0.17 eV on average (53% of their mean), as an offset and not a factor, though changes within a host were good to 28%."], "members": [{"member": "(+5/+4)", "note": "It lies on the quasi-cubic site of C. Its own record has further notes. In Al_C(+5), Al has left its site. In Al_C(+4), Al has left its site.", "HSE06": 0.45, "DD-r²SCAN": 0.45, "HISS": 0.5, "r²SCAN": 0.4}, {"member": "(+4/+3)", "note": "It lies on the quasi-cubic site of C. Its own record has further notes. In Al_C(+4), Al has left its site.", "HSE06": 0.94, "DD-r²SCAN": 0.94, "HISS": 1.07, "r²SCAN": 0.84}, {"member": "(+3/+2)", "note": "It lies on the quasi-cubic site of C. Its own record has further notes.", "HSE06": 0.45, "DD-r²SCAN": 0.47, "HISS": 0.51, "r²SCAN": 0.41}, {"member": "(+2/+1)", "note": "It lies on the quasi-cubic site of C. Its own record has further notes. HSE06's, DD-r²SCAN's, HISS's and r²SCAN's rest on an extended curve. In DD-r²SCAN and HISS Al_C(+2) changes its electronic state on the way to the valence band, probably as its remaining electron hops to the carrier's atom.", "HISS": 1.16, "r²SCAN": 0.82}, {"member": "(+1/0)", "note": "It lies on the hexagonal site of C. Its own record has further notes.", "HSE06": 0.38, "DD-r²SCAN": 0.39}, {"member": "(0/-1)", "note": "It lies on the hexagonal site of C. Its own record has further notes.", "HSE06": 0.36, "DD-r²SCAN": 0.37, "HISS": 0.41, "r²SCAN": 0.33}]}, {"quantity": "the classical barrier to capturing an electron, in eV, where the level is in the gap and the curves give one under 2.5", "methods_and_checks": ["DFT, in supercells of 120 to 224 sites, with the screened hybrid HSE06, r²SCAN with 1/ε∞ of exact exchange (DD-r²SCAN), the middle-range hybrid HISS and plain r²SCAN. Each has its own band edges and its own curves, along the line between the two charges' minima. A small v is a vacancy. These missed their lab check: half of 16 in HSE06 were 0.12 to 2.3 eV where the measured activation energy is under 0.09, so a high one doesn't show that the real capture is slow."], "members": [{"member": "(+5/+4)", "note": "It lies on the quasi-cubic site of C. Its own record has further notes. In Al_C(+5), Al has left its site. In Al_C(+4), Al has left its site. HSE06's is over 2.5."}, {"member": "(+4/+3)", "note": "It lies on the quasi-cubic site of C. Its own record has further notes. In Al_C(+4), Al has left its site. HSE06's is over 2.5."}, {"member": "(+3/+2)", "note": "It lies on the quasi-cubic site of C. Its own record has further notes. HSE06's, DD-r²SCAN's and r²SCAN's rest on an extended curve."}, {"member": "(+2/+1)", "note": "It lies on the quasi-cubic site of C. Its own record has further notes. HSE06's is 0.7 to 1.3, by where the extension begins. In HSE06 the range of the electron's barrier includes an extension from a point at which two orbitals seem to mix, which tends to be too high."}, {"member": "(+1/0)", "note": "It lies on the hexagonal site of C. Its own record has further notes. HSE06's, DD-r²SCAN's, HISS's and r²SCAN's rest on an extended curve."}, {"member": "(0/-1)", "note": "It lies on the hexagonal site of C. Its own record has further notes."}]}, {"quantity": "the classical barrier to capturing a hole, in eV, where the level is in the gap and the curves give one under 2.5", "methods_and_checks": ["DFT, in supercells of 120 to 224 sites, with the screened hybrid HSE06, r²SCAN with 1/ε∞ of exact exchange (DD-r²SCAN), the middle-range hybrid HISS and plain r²SCAN. Each has its own band edges and its own curves, along the line between the two charges' minima. A small v is a vacancy. These missed their lab check: half of 16 in HSE06 were 0.12 to 2.3 eV where the measured activation energy is under 0.09, so a high one doesn't show that the real capture is slow."], "members": [{"member": "(+5/+4)", "note": "It lies on the quasi-cubic site of C. Its own record has further notes. In Al_C(+5), Al has left its site. In Al_C(+4), Al has left its site.", "HSE06": 0.09, "DD-r²SCAN": 0.06, "HISS": 0.03}, {"member": "(+4/+3)", "note": "It lies on the quasi-cubic site of C. Its own record has further notes. In Al_C(+4), Al has left its site."}, {"member": "(+3/+2)", "note": "It lies on the quasi-cubic site of C. Its own record has further notes.", "HSE06": 0.03, "DD-r²SCAN": 0.08, "r²SCAN": 0.0}, {"member": "(+2/+1)", "note": "It lies on the quasi-cubic site of C. Its own record has further notes. HSE06's, DD-r²SCAN's, HISS's and r²SCAN's rest on an extended curve. In DD-r²SCAN and HISS Al_C(+2) changes its electronic state on the way to the valence band, probably as its remaining electron hops to the carrier's atom.", "HSE06": 0.0, "DD-r²SCAN": 0.0, "HISS": 0.0, "r²SCAN": 0.0}, {"member": "(+1/0)", "note": "It lies on the hexagonal site of C. Its own record has further notes. HSE06's, DD-r²SCAN's, HISS's and r²SCAN's rest on an extended curve."}, {"member": "(0/-1)", "note": "It lies on the hexagonal site of C. Its own record has further notes. HSE06's, DD-r²SCAN's, HISS's and r²SCAN's rest on an extended curve."}]}]}